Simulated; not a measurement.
{"material": "amorphous La₀.₉Hf₀.₁O₀.₉₄N₀.₄ on Ge", "family": "amorphous insulators on silicon, germanium and other cubic channels", "design": {"channel": "Ge", "host": "La", "guest": "Hf", "share": 0.1, "nitrogen": 0.3}, "what": "one cell of amorphous La₀.₉Hf₀.₁O₀.₉₄N₀.₄", "formula": "Hf4La36N16O38", "method": "Quenched from the melt with the learned potential PET-MAD, which also gave the vibrations, and relaxed with its cell in r²SCAN (our DFT code). The gap with vibrations is from one snapshot, so its difference from the gap at rest is noisy. A gap is at Γ. It passes over one filled level for every 20 anions, and up to as many empty ones that are spread over fewer than ten atoms. The optical permittivity is from r²SCAN in VASP.", "check_against_measurements": {"summary": "This method failed its check, against internal photoemission from one group on 12 channels and photoemission from seven groups on silicon. Between channels, a change in the insulator's conduction edge over the channel's valence edge was 0.68 eV off (root mean square), where 0.5 was allowed and predicting no change gives 0.70. A change of insulator was 0.69 eV off for electrons, against 0.64, and 0.87 for holes, against 0.92. Without silica, both were about twice as far off as predicting no change. Against internal photoemission, the conduction edges of insulators other than silica lay 0.5 eV too low on silicon, on average, and 0.5 eV too high on germanium. Barriers for holes were 0.7 eV too high on average, and Al₂O₃'s and HfO₂'s on silicon 0.9 to 2.3 eV too high. Nine of the alloy channels weren't compared, SiGe among them. The channel's gap, which the barrier for electrons subtracts, is unchecked, as are the density, the permittivity and the bonds.", "properties": {}}, "caveats": ["By our own rule, a cell is partly crystallised if its cations' strongest Bragg peak is over half a perfect crystal's. Glassy ones have 0.15 to 0.4 of it, and some lie between.", "The hybrid's gaps of these glasses can miss those of real films by about 2 eV either way. Silica's is 9.9 eV against a measured 8.9 (Afanas'ev and Stesmans, 2000)."], "quench_ps": 13.8, "partly_crystallised": true, "density_g_cm3": 5.666, "optical_permittivity_zz": 4.557, "gap_ev": {"r2scan": 1.888, "hse06": 2.589, "dielectric_dependent_pbe0": 3.105, "dielectric_dependent_pbe0_with_vibrations": 3.108}, "cations": {"Hf": {"anions_around": 4.5, "median_bond_angstrom": 2.041}, "La": {"anions_around": 5.472, "median_bond_angstrom": 2.432}}, "largest_force_left_ev_angstrom": 0.037, "structure_from_learned_potential": {"lattice_angstrom": [[12.322, 0.0, 0.0], [0.0, 12.322, 0.0], [0.0, 0.0, 12.322]], "sites_fractional": [["La", 0.1942, 0.195, 0.367], ["La", 0.6184, 0.4648, 0.8878], ["La", 0.1449, 0.3065, 0.0564], ["La", 0.6106, 0.6064, 0.1578], ["La", 0.6527, 0.1773, 0.0423], ["La", 0.0471, 0.7119, 0.1043], ["La", 0.8419, 0.6128, 0.3533], ["La", 0.8431, 0.8485, 0.6451], ["N", 0.7039, 0.7279, 0.3016], ["Hf", 0.1703, 0.0764, 0.8686], ["N", 0.3069, 0.0034, 0.9207], ["O", 0.5834, 0.1435, 0.8553], ["La", 0.9298, 0.1684, 0.2047], ["La", 0.674, 0.2364, 0.6968], ["N", 0.4384, 0.2727, 0.6465], ["N", 0.0778, 0.9696, 0.7871], ["O", 0.9837, 0.3758, 0.9609], ["La", 0.9454, 0.3534, 0.5474], ["N", 0.6654, 0.8018, 0.5761], ["La", 0.2762, 0.6463, 0.5902], ["La", 0.2139, 0.335, 0.6885], ["N", 0.6718, 0.633, 0.795], ["Hf", 0.6002, 0.9616, 0.5717], ["O", 0.2129, 0.4164, 0.9067], ["O", 0.6252, 0.4198, 0.6726], ["La", 0.4168, 0.1076, 0.7793], ["La", 0.6933, 0.3171, 0.3191], ["O", 0.3214, 0.8075, 0.6689], ["La", 0.2949, 0.7403, 0.2486], ["La", 0.7871, 0.7007, 0.9384], ["O", 0.8854, 0.8301, 0.076], ["Hf", 0.4612, 0.4521, 0.6482], ["O", 0.7349, 0.0089, 0.6686], ["La", 0.8102, 0.0933, 0.4789], ["O", 0.3712, 0.1343, 0.4134], ["O", 0.1683, 0.0173, 0.4779], ["La", 0.1948, 0.9914, 0.1194], ["La", 0.0317, 0.9348, 0.3607], ["O", 0.7419, 0.3166, 0.8657], ["La", 0.4298, 0.3601, 0.2127], ["O", 0.8565, 0.0104, 0.2988], ["O", 0.1158, 0.2574, 0.5352], ["O", 0.029, 0.3824, 0.7216], ["O", 0.8043, 0.0869, 0.9391], ["N", 0.5046, 0.9225, 0.4345], ["O", 0.9546, 0.6109, 0.9695], ["N", 0.8628, 0.2165, 0.6444], ["N", 0.5036, 0.9558, 0.7009], ["O", 0.7773, 0.2753, 0.148], ["O", 0.8512, 0.5236, 0.5244], ["La", 0.7446, 0.8808, 0.1895], ["La", 0.9518, 0.9549, 0.9455], ["O", 0.3099, 0.7569, 0.437], ["O", 0.133, 0.8362, 0.2331], ["La", 0.6968, 0.5872, 0.6173], ["O", 0.7367, 0.4855, 0.2638], ["N", 0.5988, 0.0007, 0.1126], ["O", 0.8601, 0.2514, 0.3846], ["La", 0.3421, 0.5545, 0.9618], ["La", 0.9115, 0.2468, 0.849], ["O", 0.1153, 0.862, 0.9988], ["N", 0.9379, 0.9586, 0.5339], ["N", 0.0945, 0.0816, 0.259], ["La", 0.548, 0.741, 0.4178], ["O", 0.3022, 0.463, 0.5931], ["O", 0.4713, 0.7276, 0.2065], ["O", 0.5105, 0.3561, 0.4015], ["O", 0.1852, 0.6418, 0.7702], ["O", 0.6451, 0.769, 0.0485], ["O", 0.0193, 0.3299, 0.1877], ["N", 0.4875, 0.6113, 0.589], ["O", 0.2759, 0.2689, 0.1994], ["O", 0.229, 0.6361, 0.0981], ["La", 0.0598, 0.0754, 0.6221], ["La", 0.2271, 0.8178, 0.842], ["O", 0.2248, 0.1589, 0.7409], ["O", 0.5544, 0.2225, 0.2093], ["N", 0.482, 0.4729, 0.0654], ["La", 0.0612, 0.5183, 0.8489], ["O", 0.402, 0.7429, 0.9048], ["La", 0.3311, 0.9304, 0.5203], ["La", 0.5074, 0.7435, 0.7372], ["La", 0.4754, 0.8605, 0.05], ["Hf", 0.4783, 0.2269, 0.4939], ["N", 0.0723, 0.133, 0.9909], ["O", 0.9568, 0.5889, 0.2162], ["N", 0.6161, 0.1376, 0.5047], ["O", 0.8257, 0.8629, 0.8331], ["La", 0.4929, 0.0426, 0.2771], ["O", 0.7287, 0.5386, 0.0231], ["O", 0.4413, 0.4948, 0.7995], ["La", 0.6757, 0.9778, 0.8454], ["La", 0.8812, 0.4501, 0.1053], ["O", 0.3598, 0.9295, 0.1916]]}, "structure_after_r2scan": {"lattice_angstrom": [[12.614, 0.227, 0.132], [0.227, 12.51, 0.204], [0.132, 0.204, 12.167]], "sites_fractional": [["La", 0.1911, 0.1778, 0.3551], ["La", 0.6285, 0.466, 0.9002], ["La", 0.1426, 0.305, 0.0549], ["La", 0.6018, 0.5929, 0.1747], ["La", 0.6604, 0.1767, 0.0393], ["La", 0.0517, 0.7014, 0.1107], ["La", 0.8316, 0.6069, 0.3538], ["La", 0.8338, 0.8396, 0.6397], ["N", 0.69, 0.7244, 0.2978], ["Hf", 0.1737, 0.0804, 0.8674], ["N", 0.3045, 0.0037, 0.927], ["O", 0.5843, 0.1398, 0.8586], ["La", 0.9298, 0.1646, 0.1993], ["La", 0.6732, 0.2381, 0.7054], ["N", 0.4418, 0.2788, 0.648], ["N", 0.0905, 0.975, 0.7882], ["O", 0.9816, 0.3768, 0.9545], ["La", 0.9399, 0.3501, 0.5465], ["N", 0.6532, 0.8063, 0.5829], ["La", 0.2858, 0.6534, 0.5949], ["La", 0.2152, 0.3215, 0.6418], ["N", 0.6965, 0.6167, 0.798], ["Hf", 0.5976, 0.9733, 0.565], ["O", 0.2069, 0.4516, 0.9482], ["O", 0.6219, 0.4174, 0.6895], ["La", 0.4196, 0.1163, 0.7824], ["La", 0.6916, 0.3083, 0.3135], ["O", 0.3296, 0.8086, 0.6716], ["La", 0.3052, 0.748, 0.2482], ["La", 0.7911, 0.7026, 0.9339], ["O", 0.8726, 0.8272, 0.0759], ["Hf", 0.4593, 0.4548, 0.6767], ["O", 0.7316, 0.0015, 0.6607], ["La", 0.8137, 0.0953, 0.4873], ["O", 0.3709, 0.1464, 0.4209], ["O", 0.1699, 0.0103, 0.4775], ["La", 0.1903, 0.9833, 0.1162], ["La", 0.0331, 0.9287, 0.3646], ["O", 0.7372, 0.3065, 0.8787], ["La", 0.4238, 0.3444, 0.2161], ["O", 0.8556, 0.008, 0.3017], ["O", 0.1066, 0.2522, 0.5108], ["O", 0.0487, 0.3819, 0.7063], ["O", 0.8156, 0.0854, 0.9519], ["N", 0.5132, 0.9311, 0.4267], ["O", 0.9591, 0.6121, 0.967], ["N", 0.8629, 0.2163, 0.6539], ["N", 0.4809, 0.9774, 0.6741], ["O", 0.7795, 0.2765, 0.1422], ["O", 0.8503, 0.5212, 0.5284], ["La", 0.748, 0.8889, 0.2042], ["La", 0.9576, 0.9489, 0.9444], ["O", 0.3359, 0.7604, 0.4373], ["O", 0.1323, 0.824, 0.2398], ["La", 0.6912, 0.579, 0.6231], ["O", 0.7376, 0.4799, 0.2736], ["N", 0.6054, 0.9911, 0.1146], ["O", 0.856, 0.2474, 0.3852], ["La", 0.3506, 0.5662, 0.9915], ["La", 0.913, 0.2441, 0.8584], ["O", 0.1126, 0.8528, 0.0037], ["N", 0.9404, 0.9526, 0.5398], ["N", 0.0872, 0.0707, 0.2558], ["La", 0.5507, 0.7487, 0.4359], ["O", 0.3041, 0.4736, 0.6267], ["O", 0.4597, 0.718, 0.1413], ["O", 0.5113, 0.3526, 0.3922], ["O", 0.1656, 0.6606, 0.7553], ["O", 0.6095, 0.826, 0.9038], ["O", 0.0156, 0.3242, 0.1857], ["N", 0.4879, 0.608, 0.6097], ["O", 0.2737, 0.2518, 0.1901], ["O", 0.2287, 0.6344, 0.1285], ["La", 0.0558, 0.0663, 0.6208], ["La", 0.2192, 0.8171, 0.8355], ["O", 0.2303, 0.1662, 0.7414], ["O", 0.5569, 0.2157, 0.2035], ["N", 0.4908, 0.466, 0.0882], ["La", 0.0704, 0.5172, 0.8411], ["O", 0.3847, 0.7442, 0.9037], ["La", 0.3402, 0.9358, 0.5241], ["La", 0.5101, 0.756, 0.7498], ["La", 0.4642, 0.8721, 0.0262], ["Hf", 0.4809, 0.2295, 0.4945], ["N", 0.0696, 0.1325, 0.9874], ["O", 0.9501, 0.5833, 0.2187], ["N", 0.6217, 0.146, 0.502], ["O", 0.8441, 0.8611, 0.8265], ["La", 0.4877, 0.0418, 0.2652], ["O", 0.7237, 0.5569, 0.0378], ["O", 0.4512, 0.491, 0.8314], ["La", 0.6908, 0.9781, 0.8522], ["La", 0.8832, 0.4513, 0.106], ["O", 0.3555, 0.931, 0.1908]]}, "run_times": ["r²SCAN and HSE06 on the channel's crystal in our DFT code (8 atoms): 44 s on 16 vCPUs (Intel Xeon).", "melt, quench and vibrations of the glass with PET-MAD, 6 runs (94 atoms): 1,644 to 1,760 s each on 4 vCPUs (AMD EPYC).", "r²SCAN relaxation of the glass in our DFT code, 6 runs (94 atoms): 402 to 1,306 s each on 16 vCPUs (AMD EPYC, Intel Xeon).", "levels of the glass in our DFT code, once with HSE06 and twice with dielectric-dependent PBE0, 6 runs (94 atoms): 404 to 981 s each on 16 vCPUs (AMD EPYC, Intel Xeon).", "melt and quench of the insulator on the channel with PET-MAD, 10 runs (217 atoms): 721 to 1,176 s each on 16 vCPUs (AMD EPYC, Intel Xeon).", "r²SCAN relaxation of the stack in our DFT code, 10 runs (217 atoms): 550 to 1,629 s each on 16 vCPUs (AMD EPYC, Intel Xeon)."]}